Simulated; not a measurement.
{"material": "amorphous SiO₂/largely crystalline HfO₂ with an oxide layer of 75% Sn and 25% Li", "family": "dipole layers between amorphous silica and largely crystalline hafnia", "design": {"dopant": "Sn", "codopant": "Li", "share": 25}, "added_cations_1e14_per_cm2": {"Li": 1.81, "Sn": 5.44}, "method": "Learned potentials made this structure. NEP89 quenched the two films, and PET-MAD relaxed them, and then, with every mass set to 25 u, melted the middle of the stack at 5000 K, held it at 3200 K for 4.5 ps, cooled it to 1400 K in 9 ps and then to 100 K, and relaxed it. r²SCAN at 500 eV (PAW, Γ point, dipole correction) then relaxed it for up to 12 steps, towards 0.12 eV/Å. Atoms tagged 0 stayed where the potentials put them, and those tagged 2 moved as one body. The undoped stacks' and crystalline oxides' values were calculated beforehand in the DFT code, with the same PAW files. A threshold shift is the vacuum step of a blank, which is the same stack with a layer of HfO₂, less this stack's.", "check_against_measurements": "This method missed its check: for six elements, differences between mean shifts were 0.32 V off, where 0.25 was allowed and predicting no change gives 0.44. That supports a large change's direction, and not its size. The other quantities are unchecked. No measured shift was compared for Li. No measured shift was compared for Sn.", "limits": "There is no silicon channel, gate metal or fixed charge, and the layer was put at the interface by hand. The potentials have no explicit long-range electrostatics. PET-MAD's energies favour large dipoles more than r²SCAN's do, so it probably exaggerates differences between layers. The slab's free faces can set its gap. The melt's height is fixed by an assumed volume for each oxide, which the added thickness mostly repeats.", "note": "This is one small glass. Its step scatters from glass to glass by 0.6 to 1.2 V, depending on the layer, so only the mean of many is a prediction. A state's shares are as the DFT code divides it among the atoms, and another division would give other shares.", "zero_of_the_shifts": "The blank only adds HfO₂ to HfO₂, which should shift nothing, yet its vacuum step lies 0.26 ± 0.05 V from that of the stack with no layer, for an unknown cause. So the zero of these shifts is unsure by about that much, and those from the blank were mostly more negative than the measured ones.", "threshold_shift_of_all_cells_V": {"mean": -0.307, "standard_error": 0.076, "cells": 122, "mean_from_the_stack_with_no_layer": -0.059}, "left_out_of_the_mean_because": "the gap was under 0.2 eV", "r2SCAN": {"vacuum_step_hafnia_less_silica_eV": -1.55, "slab_gap_eV": 0.008, "highest_filled_state_shares": {"O": 0.96, "Si": 0.02, "Hf": 0.0, "Sn": 0.01, "Li": 0.01}, "lowest_empty_state_shares": {"O": 0.96, "Si": 0.0, "Hf": 0.03, "Sn": 0.01, "Li": 0.0}, "threshold_shift_V": 0.321, "largest_force_left_eV_per_angstrom": 0.117, "dopants": {"Li": {"effective_coordination_number": 2.9, "oxygen_bond_angstrom": 1.934, "share_of_its_oxygens_on_Si": 0.67, "share_of_its_oxygens_on_Hf": 0.33}, "Sn": {"effective_coordination_number": 4.37, "oxygen_bond_angstrom": 2.017, "share_of_its_oxygens_on_Si": 0.4, "share_of_its_oxygens_on_Hf": 0.6}}, "Si_O_Si_bridges": 41, "oxygens_on_one_Si": 14, "O_O_bonds": 0}, "structure_from_the_learned_potentials": {"cell_angstrom": [10.5, 10.5, 29.0], "elements": "O Si O O Si Si O O O O O Si O Si O Si O O Si O O O O Si Si O Si O Si O Si O O O Si Si O O Si O O O Si O Si O Si Si Si O O O Si Si O O O Si O O O O O O O Si O O O O O O O O O Hf Hf O O O O O O O O Hf O O O O O O O Hf O O O O O O Hf Hf O O O O Hf O Hf Hf O O O Hf Hf O O O O Hf O O O Hf O Hf O O O Hf Hf Hf O Hf O Hf O Hf Hf Hf Hf O O Hf Sn Sn O Li Sn O O O Sn O O O O O O Sn O O O Sn Li", "tags": "100000110010011000101101101111001010101110010001001100001110001000001010212211122222122112221212211112211111122111121221112122222222221111221111111111111111111111111", "positions_angstrom": [[8.459, 9.421, 9.774], [5.124, 1.172, 6.377], [5.323, 3.706, 8.715], [8.865, 1.651, 6.08], [7.66, 2.62, 6.599], [10.136, 1.412, 7.05], [7.207, 3.34, 12.314], [2.088, 9.778, 10.75], [8.237, 4.099, 6.347], [4.528, 6.225, 8.721], [0.018, 8.564, 16.797], [8.641, 9.618, 8.207], [7.549, 8.554, 5.356], [6.041, 2.276, 11.906], [4.677, 3.13, 11.747], [0.167, 6.698, 8.741], [8.772, 8.165, 7.505], [3.753, 8.69, 9.182], [3.108, 10.222, 9.599], [9.89, 0.076, 7.929], [0.496, 4.082, 10.444], [3.458, 0.341, 14.109], [0.75, 8.021, 7.945], [0.139, 5.386, 11.359], [9.237, 7.712, 16.335], [2.434, 0.303, 8.241], [8.59, 9.396, 11.41], [7.842, 7.954, 11.893], [3.379, 2.643, 10.911], [3.153, 3.929, 9.893], [5.025, 7.752, 8.766], [9.002, 6.321, 5.537], [6.33, 1.731, 10.396], [10.246, 2.674, 8.079], [8.003, 4.349, 11.326], [6.013, 2.256, 8.912], [0.511, 1.048, 13.494], [3.163, 4.462, 7.318], [10.084, 2.913, 9.728], [3.026, 7.024, 17.664], [8.045, 0.142, 12.191], [3.552, 1.296, 5.997], [1.809, 5.321, 7.016], [10.156, 9.213, 11.805], [9.44, 5.14, 6.565], [1.423, 5.681, 8.569], [2.34, 0.419, 6.631], [6.651, 7.03, 11.23], [8.935, 7.883, 5.897], [7.305, 10.165, 7.483], [9.992, 3.648, 14.827], [7.174, 5.578, 10.696], [4.047, 4.688, 8.71], [1.264, 8.144, 6.396], [5.156, 1.198, 8.015], [0.493, 4.634, 6.295], [6.14, 7.842, 9.92], [4.948, 10.415, 13.592], [8.612, 3.49, 10.11], [9.471, 5.82, 8.043], [0.996, 1.225, 6.226], [10.416, 8.448, 5.492], [9.228, 5.056, 12.148], [2.024, 6.709, 6.149], [6.22, 2.295, 5.887], [6.49, 9.203, 6.435], [7.465, 2.416, 8.203], [5.609, 8.139, 7.29], [10.442, 6.685, 10.353], [2.268, 9.375, 6.109], [10.367, 1.488, 10.372], [5.518, 10.246, 5.7], [4.382, 5.121, 23.594], [1.44, 1.892, 15.96], [6.866, 10.37, 21.827], [8.341, 3.37, 23.214], [9.65, 6.577, 19.444], [5.393, 0.096, 18.051], [8.054, 8.581, 15.634], [1.616, 3.367, 21.828], [4.384, 8.619, 23.591], [6.863, 3.371, 21.831], [9.588, 3.378, 21.626], [4.384, 1.62, 23.591], [3.11, 1.723, 19.559], [5.751, 5.121, 22.121], [4.341, 10.372, 21.634], [5.768, 1.215, 13.073], [3.357, 3.362, 17.484], [1.616, 6.867, 21.83], [1.942, 1.615, 23.641], [9.636, 1.622, 23.58], [8.306, 5.02, 19.382], [0.503, 5.117, 22.113], [10.433, 8.656, 19.674], [7.196, 8.621, 23.642], [1.941, 5.114, 23.643], [0.397, 1.627, 19.946], [4.728, 9.27, 12.478], [5.549, 1.664, 20.069], [2.324, 1.891, 14.144], [0.506, 8.616, 22.111], [4.338, 6.872, 21.636], [3.036, 5.095, 19.418], [5.684, 6.916, 18.05], [8.548, 2.919, 17.635], [6.771, 1.578, 18.45], [3.705, 1.178, 10.189], [9.517, 0.111, 19.323], [0.506, 1.616, 22.11], [7.197, 1.619, 23.641], [8.559, 6.838, 17.593], [2.491, 10.262, 17.941], [1.785, 1.682, 18.019], [4.27, 3.456, 19.534], [1.942, 8.618, 23.642], [8.675, 0.938, 15.283], [6.865, 6.87, 21.832], [1.619, 10.367, 21.825], [9.82, 2.226, 16.199], [3.811, 3.117, 14.651], [8.313, 1.666, 19.85], [9.635, 5.122, 23.587], [9.585, 3.346, 19.422], [9.636, 8.618, 23.582], [8.342, 6.868, 23.215], [4.336, 3.375, 21.636], [9.589, 6.871, 21.626], [7.194, 5.12, 23.644], [3.087, 3.366, 23.22], [8.342, 10.368, 23.212], [5.753, 1.619, 22.12], [9.592, 10.37, 21.626], [3.088, 10.366, 23.217], [0.643, 6.482, 18.179], [6.802, 5.395, 17.96], [5.389, 8.657, 20.075], [4.291, 6.97, 19.448], [3.088, 6.866, 23.22], [5.754, 8.62, 22.119], [4.108, 10.279, 19.481], [0.212, 5.012, 20.103], [0.634, 3.519, 17.961], [1.615, 8.388, 18.105], [0.342, 5.351, 14.481], [2.04, 5.106, 17.635], [2.225, 2.278, 12.001], [8.992, 1.035, 13.456], [4.094, 7.525, 13.341], [10.434, 0.811, 17.695], [5.581, 6.637, 12.352], [6.304, 1.726, 16.328], [0.762, 0.362, 11.691], [7.976, 10.407, 17.957], [5.83, 3.453, 18.203], [2.88, 8.534, 19.74], [1.868, 5.348, 15.673], [1.093, 5.671, 12.65], [6.228, 4.867, 16.11], [7.176, 10.342, 16.017], [9.562, 6.754, 15.011], [5.537, 5.185, 20.001], [5.752, 9.713, 14.818], [5.06, 3.297, 16.118], [8.233, 7.806, 13.855]]}, "structure_after_r2SCAN": {"cell_angstrom": [10.5, 10.5, 29.0], "elements": "O Si O O Si Si O O O O O Si O Si O Si O O Si O O O O Si Si O Si O Si O Si O O O Si Si O O Si O O O Si O Si O Si Si Si O O O Si Si O O O Si O O O O O O O Si O O O O O O O O O Hf Hf O O O O O O O O Hf O O O O O O O Hf O O O O O O Hf Hf O O O O Hf O Hf Hf O O O Hf Hf O O O O Hf O O O Hf O Hf O O O Hf Hf Hf O Hf O Hf O Hf Hf Hf Hf O O Hf Sn Sn O Li Sn O O O Sn O O O O O O Sn O O O Sn Li", "tags": "100000110010011000101101101111001010101110010001001100001110001000001010212211122222122112221212211112211111122111121221112122222222221111221111111111111111111111111", "positions_angstrom": [[8.476, 9.4, 9.78], [5.124, 1.172, 6.377], [5.323, 3.706, 8.715], [8.865, 1.651, 6.08], [7.66, 2.62, 6.599], [10.136, 1.412, 7.05], [7.176, 3.376, 12.308], [2.026, 9.81, 10.74], [8.237, 4.099, 6.347], [4.528, 6.225, 8.721], [0.043, 8.95, 16.486], [8.641, 9.618, 8.207], [7.549, 8.554, 5.356], [6.021, 2.31, 11.894], [4.624, 3.101, 11.746], [0.167, 6.698, 8.741], [8.772, 8.165, 7.505], [3.753, 8.69, 9.182], [3.087, 10.203, 9.589], [9.89, 0.076, 7.929], [0.452, 4.107, 10.413], [3.398, 0.56, 14.029], [0.75, 8.021, 7.945], [0.099, 5.419, 11.308], [9.24, 8.084, 16.115], [2.434, 0.303, 8.241], [8.584, 9.327, 11.384], [7.86, 7.916, 11.876], [3.366, 2.627, 10.844], [3.144, 3.934, 9.88], [5.025, 7.752, 8.766], [9.002, 6.321, 5.537], [6.329, 1.743, 10.403], [10.246, 2.674, 8.079], [7.96, 4.389, 11.312], [6.013, 2.256, 8.912], [0.471, 1.162, 13.486], [3.163, 4.462, 7.318], [10.019, 2.949, 9.702], [3.022, 7.472, 17.427], [8.029, 0.057, 12.232], [3.552, 1.296, 5.997], [1.809, 5.321, 7.016], [10.127, 9.362, 11.888], [9.44, 5.14, 6.565], [1.423, 5.681, 8.569], [2.34, 0.419, 6.631], [6.606, 7.047, 11.244], [8.935, 7.883, 5.897], [7.305, 10.165, 7.483], [9.91, 3.908, 14.675], [7.05, 5.579, 10.724], [4.047, 4.688, 8.71], [1.264, 8.144, 6.396], [5.156, 1.198, 8.015], [0.493, 4.634, 6.295], [6.116, 7.873, 9.942], [4.864, 10.509, 13.588], [8.559, 3.563, 10.076], [9.471, 5.82, 8.043], [0.996, 1.225, 6.226], [10.416, 8.448, 5.492], [9.185, 5.122, 12.099], [2.024, 6.709, 6.149], [6.22, 2.295, 5.887], [6.49, 9.203, 6.435], [7.465, 2.416, 8.203], [5.609, 8.139, 7.29], [10.414, 6.743, 10.34], [2.268, 9.375, 6.109], [10.226, 1.526, 10.399], [5.518, 10.246, 5.7], [4.432, 5.58, 23.344], [1.414, 2.26, 15.796], [6.916, 10.828, 21.577], [8.391, 3.829, 22.964], [9.673, 7.025, 19.226], [5.525, 0.39, 17.747], [7.997, 8.906, 15.47], [1.666, 3.826, 21.578], [4.434, 9.078, 23.341], [6.914, 3.83, 21.581], [9.639, 3.837, 21.376], [4.434, 2.078, 23.342], [3.167, 2.156, 19.33], [5.802, 5.58, 21.871], [4.392, 10.831, 21.384], [5.823, 1.211, 13.043], [3.376, 3.795, 17.277], [1.667, 7.325, 21.58], [1.992, 2.074, 23.392], [9.686, 2.081, 23.33], [8.339, 5.435, 19.125], [0.553, 5.576, 21.863], [10.498, 9.106, 19.421], [7.246, 9.08, 23.392], [1.991, 5.573, 23.393], [0.45, 2.077, 19.704], [4.629, 9.373, 12.472], [5.591, 2.06, 19.788], [2.304, 2.138, 14.033], [0.556, 9.075, 21.861], [4.388, 7.331, 21.386], [3.081, 5.538, 19.178], [5.698, 7.387, 17.796], [8.554, 3.257, 17.423], [6.895, 2.048, 18.264], [3.715, 1.148, 10.19], [9.554, 0.527, 19.173], [0.557, 2.075, 21.86], [7.247, 2.078, 23.391], [8.57, 7.271, 17.412], [2.583, 10.719, 17.698], [1.78, 2.118, 17.847], [4.317, 3.894, 19.299], [1.992, 9.077, 23.392], [8.472, 1.198, 15.232], [6.916, 7.328, 21.582], [1.669, 10.826, 21.575], [9.759, 2.456, 16.0], [3.809, 3.372, 14.464], [8.362, 2.129, 19.671], [9.685, 5.581, 23.337], [9.627, 3.804, 19.214], [9.687, 9.077, 23.332], [8.392, 7.327, 22.965], [4.387, 3.834, 21.386], [9.639, 7.33, 21.376], [7.245, 5.578, 23.394], [3.137, 3.825, 22.97], [8.393, 10.827, 22.962], [5.804, 2.078, 21.87], [9.642, 10.829, 21.376], [3.139, 10.825, 22.968], [0.661, 6.951, 17.954], [6.809, 5.848, 17.754], [5.416, 9.144, 19.774], [4.284, 7.392, 19.175], [3.138, 7.325, 22.97], [5.805, 9.079, 21.87], [4.111, 10.717, 19.237], [0.246, 5.466, 19.855], [0.652, 3.946, 17.76], [1.618, 8.861, 17.834], [0.256, 5.609, 14.372], [2.016, 5.54, 17.441], [2.15, 2.298, 11.881], [9.025, 0.907, 13.506], [3.879, 7.614, 13.133], [10.473, 1.143, 17.512], [5.557, 6.79, 12.425], [6.163, 2.033, 16.173], [0.798, 0.522, 11.668], [7.992, 10.757, 17.88], [5.882, 3.874, 17.978], [2.915, 8.997, 19.491], [1.834, 5.705, 15.484], [1.08, 5.725, 12.564], [6.198, 5.282, 15.892], [6.995, 10.547, 16.035], [9.473, 7.027, 14.853], [5.585, 5.648, 19.717], [5.581, 9.848, 14.871], [5.025, 3.711, 15.929], [7.782, 7.799, 13.893]]}, "run_times": ["melt and quench of 2 cells with the learned potential PET-MAD, 64 runs (165 atoms): 2,043 to 7,352 s each on 4 vCPUs (AMD EPYC, Intel Xeon).", "r²SCAN relaxation, 126 runs (165 atoms): 115 to 735 s each on 16 vCPUs (AMD EPYC, Intel Xeon).", "HSE06 single point, 3 runs (165 atoms): 440 to 572 s each on 16 vCPUs (AMD EPYC)."]}